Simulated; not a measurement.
{"formula": "Y3NiIn3Sn2", "space_group": "P-62m", "property": "plasma frequency and Fermi velocity", "method": {"name": "r²SCAN", "program": "The DFT code and BoltzTraP2 26.3.1", "known_error": "In our tests on 28 metals, its plasma frequencies missed the measured ones by 13% in the median and were mostly too high, most of all in the magnets Fe and FeSn, at 1.7 and 2.6 times the measured."}, "notes": ["BoltzTraP2 interpolated the bands from 1539 irreducible k-points. The sums over the Fermi surface are at 300 K, without spin–orbit coupling. The plasma frequency is Drude's, unscreened. All electrons are taken to have one mean free path λ, which isn't calculated. Correlations that make electrons heavier are left out.", "These are the figures of the magnetic order that is given, and can change much with that order."], "caution": "The crystal's structure or ground state is in some doubt; see the notes after the results.", "structure": {"cell": {"a": 7.567, "c": 4.323}, "sites": [["Y", "3f", 0.3842, 0, 0], ["Ni", "1a", 0, 0, 0], ["In", "3g", 0.7694, 0, 0.5], ["Sn", "2d", "1/3", "2/3", 0.5]], "relaxed_in": "r²SCAN", "starting_structure": "a calculated one from the Alexandria database"}, "values": {"plasma_frequency_eV": 2.63, "rms_fermi_velocity_1e5_m_per_s": 3.7, "resistivity_times_mean_free_path_1e-16_ohm_m2": 30.2, "lowest_plasma_frequency_eV": 2.61, "highest_plasma_frequency_eV": 2.69, "resistivity_times_mean_free_path_along_best_axis_1e-16_ohm_m2": 28.2, "resistivity_times_mean_free_path_along_worst_axis_1e-16_ohm_m2": 31.3}, "ground_state": {"method": "r²SCAN", "program": "dft", "energy_above_hull_meV_per_atom": 20, "magnetic_order": "antiferromagnetic"}, "notes_on_the_results": {"notes": ["The plasma frequency is 2.61 eV in the ab plane and 2.69 along c, with a root mean square of 2.63. On their own k-mesh, these sums have 0.46 states per eV and atom at the Fermi level.", "The resistivity times λ is 31.3 × 10⁻¹⁶ Ω m² in the ab plane and 28.2 along c, with a harmonic mean of 30.2.", "The remaining notes are on the crystal's structure and ground state.", "DFT often gives a metal weak moments that the real one lacks, so this one's may not be real."]}, "run_times": {"this_property": ["r²SCAN single point with band energies, 11 runs (18 atoms, 288 k-points, spin-polarised): from 63 s (bands at 40 k-points) to 4.7 min (bands at 320 k-points) on 16 vCPUs (AMD EPYC), summing to 35 min.", "BoltzTraP2, band interpolation and Boltzmann transport, 5 runs (18 atoms): from 4 s (14 bands, 40 irreducible k-points) to 20 s (16 bands, 1,539 irreducible k-points) on 4 vCPUs (AMD EPYC), summing to 41 s.", "Together these used 9.4 vCPU-hours."]}}